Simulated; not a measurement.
{"material": "amorphous Zr₀.₇Y₀.₃O₁.₈₅ on GaN", "family": "amorphous insulators on GaN and silicon carbide", "design": {"channel": "GaN", "host": "Zr", "guest": "Y", "share": 0.3, "nitrogen": 0}, "what": "one cell of amorphous Zr₀.₇Y₀.₃O₁.₈₅", "formula": "Y10Zr24O63", "method": "Quenched from the melt with the learned potential PET-MAD, which also gave the vibrations, and relaxed with its cell in r²SCAN (our DFT code). The gap with vibrations is from one snapshot, so its difference from the gap at rest is noisy. A gap is at Γ. It passes over one filled level for every 20 anions, and up to as many empty ones that are spread over fewer than ten atoms. The optical permittivity is from r²SCAN in VASP.", "check_against_measurements": {"summary": "Barriers for holes were compared with 18 photoemission values from three groups, mostly of simple oxides on GaN. A change of insulator within one group's values was 0.63 eV off, against 1.03 eV for predicting no change, but among the metal oxides alone it was hardly better than predicting no change. Barriers for electrons failed the same check (1.6 eV off, no better than no change), and oxynitrides, the interface's own dipole and the other properties are unchecked.", "properties": {"barrier for holes": {"bar": "missed, with an error in a change of 0.63 eV, where 0.5 was allowed and predicting no change gives 1.03", "least_change_taken_as_resolved": "0.65 eV"}}, "failed": {"barrier for electrons": "an error in a change of 1.63 eV, against a bar of 0.50 and 1.60 for predicting no change"}}, "known_limit": "Against 12 measured cases on GaN and SiC, ten of this method's conduction edges were within about 0.8 eV, as often high as low. MgO's was about 3 eV too low, and that of an oxide of Al and Ti 1.5 eV too high. So a change in the barrier for electrons between insulators was no better than predicting none.", "caveats": ["By our own rule, a cell is partly crystallised if its cations' strongest Bragg peak is over half a perfect crystal's. Glassy ones have 0.15 to 0.4 of it, and some lie between.", "The hybrid's gaps of these glasses can miss those of real films by about 2 eV either way. Silica's is 9.9 eV against a measured 8.9 (Afanas'ev and Stesmans, 2000), and MgO's barriers on GaN are 2.3 eV for holes and 0.1 for electrons, against a measured 1.2 and 2.8 (Supardan and colleagues, 2019)."], "quench_ps": 13.8, "partly_crystallised": true, "density_g_cm3": 5.044, "optical_permittivity_zz": 4.091, "gap_ev": {"r2scan": 4.455, "hse06": 5.519, "dielectric_dependent_pbe0": 6.234, "dielectric_dependent_pbe0_with_vibrations": 6.207}, "cations": {"Y": {"anions_around": 6.7, "median_bond_angstrom": 2.296}, "Zr": {"anions_around": 6.333, "median_bond_angstrom": 2.116}}, "largest_force_left_ev_angstrom": 0.038, "structure_from_learned_potential": {"lattice_angstrom": [[11.09, 0.0, 0.0], [0.0, 11.09, 0.0], [0.0, 0.0, 11.09]], "sites_fractional": [["O", 0.3092, 0.2063, 0.9284], ["Y", 0.0421, 0.3597, 0.8284], ["O", 0.7402, 0.2289, 0.9987], ["O", 0.2124, 0.6808, 0.9361], ["Zr", 0.2778, 0.5624, 0.6274], ["O", 0.933, 0.5693, 0.7865], ["O", 0.399, 0.5837, 0.0273], ["Zr", 0.1708, 0.9086, 0.1627], ["O", 0.0989, 0.7694, 0.2634], ["O", 0.77, 0.1016, 0.1981], ["O", 0.9007, 0.0333, 0.9601], ["O", 0.8516, 0.7599, 0.9318], ["O", 0.1234, 0.6467, 0.6962], ["O", 0.6887, 0.0257, 0.8055], ["Y", 0.7175, 0.0629, 0.4017], ["Zr", 0.8861, 0.2331, 0.1405], ["O", 0.4774, 0.975, 0.7467], ["O", 0.1969, 0.0265, 0.0078], ["Zr", 0.0481, 0.1003, 0.3685], ["O", 0.8393, 0.384, 0.2196], ["O", 0.8375, 0.3324, 0.8049], ["O", 0.6787, 0.4947, 0.7565], ["Zr", 0.6046, 0.1367, 0.1255], ["Zr", 0.037, 0.703, 0.8777], ["Zr", 0.3909, 0.6923, 0.8794], ["O", 0.5157, 0.3772, 0.9768], ["O", 0.103, 0.5004, 0.4946], ["O", 0.557, 0.0467, 0.2732], ["O", 0.0598, 0.5064, 0.2405], ["O", 0.7932, 0.6833, 0.6354], ["O", 0.3662, 0.4294, 0.5261], ["O", 0.3363, 0.8676, 0.2301], ["Zr", 0.0649, 0.9969, 0.8738], ["Y", 0.3813, 0.0344, 0.3504], ["O", 0.547, 0.2924, 0.2079], ["O", 0.9812, 0.9673, 0.2268], ["Zr", 0.1467, 0.6197, 0.3573], ["O", 0.893, 0.4202, 0.5697], ["O", 0.8861, 0.1783, 0.3942], ["Zr", 0.6818, 0.3843, 0.9102], ["Zr", 0.9371, 0.8213, 0.3634], ["O", 0.594, 0.2841, 0.7677], ["O", 0.02, 0.5786, 0.0178], ["O", 0.7696, 0.1654, 0.6515], ["O", 0.0088, 0.1514, 0.785], ["Zr", 0.8656, 0.8895, 0.0768], ["Zr", 0.5893, 0.9155, 0.9121], ["O", 0.7743, 0.8679, 0.4223], ["O", 0.4039, 0.8665, 0.9404], ["O", 0.1947, 0.4111, 0.9489], ["Zr", 0.2772, 0.2711, 0.5578], ["Y", 0.5181, 0.3698, 0.4059], ["Zr", 0.1945, 0.5418, 0.0723], ["O", 0.6218, 0.2479, 0.5159], ["O", 0.6551, 0.4904, 0.506], ["Zr", 0.3449, 0.0414, 0.8741], ["O", 0.8649, 0.6218, 0.3991], ["Y", 0.419, 0.7064, 0.3159], ["Zr", 0.7513, 0.646, 0.8258], ["O", 0.5256, 0.5407, 0.2788], ["Y", 0.9767, 0.3709, 0.3859], ["O", 0.2926, 0.6665, 0.4682], ["Zr", 0.7307, 0.3581, 0.6298], ["Y", 0.8777, 0.5675, 0.1498], ["O", 0.5603, 0.0065, 0.5265], ["Zr", 0.458, 0.446, 0.1361], ["Y", 0.1873, 0.2337, 0.0849], ["O", 0.3187, 0.9269, 0.5075], ["Y", 0.1544, 0.8523, 0.6121], ["Zr", 0.4554, 0.8632, 0.5963], ["Zr", 0.5788, 0.1235, 0.6707], ["O", 0.0027, 0.2666, 0.0016], ["O", 0.3785, 0.2172, 0.4192], ["O", 0.3403, 0.755, 0.6961], ["O", 0.295, 0.3826, 0.159], ["Zr", 0.7078, 0.662, 0.4806], ["O", 0.0501, 0.8504, 0.014], ["O", 0.2788, 0.6063, 0.2307], ["Zr", 0.9668, 0.5907, 0.598], ["O", 0.0413, 0.7285, 0.4924], ["O", 0.5083, 0.0736, 0.9827], ["O", 0.2049, 0.0672, 0.2548], ["O", 0.3919, 0.5417, 0.7676], ["Y", 0.3835, 0.3494, 0.8238], ["O", 0.5876, 0.7379, 0.8431], ["O", 0.0447, 0.2403, 0.2326], ["O", 0.0377, 0.9531, 0.4699], ["O", 0.5414, 0.748, 0.4785], ["O", 0.1191, 0.2317, 0.4753], ["O", 0.0225, 0.8552, 0.7676], ["O", 0.8555, 0.7567, 0.1999], ["Zr", 0.8293, 0.1495, 0.8287], ["O", 0.3876, 0.1922, 0.6865], ["O", 0.208, 0.3856, 0.6992], ["O", 0.2139, 0.9925, 0.7599], ["O", 0.7459, 0.5373, 0.9861], ["O", 0.686, 0.9176, 0.0586]]}, "structure_after_r2scan": {"lattice_angstrom": [[11.072, 0.115, -0.065], [0.115, 11.396, -0.286], [-0.065, -0.286, 10.671]], "sites_fractional": [["O", 0.3014, 0.2164, 0.9588], ["Y", 0.0297, 0.408, 0.8567], ["O", 0.7434, 0.244, 0.9946], ["O", 0.2153, 0.7078, 0.933], ["Zr", 0.2654, 0.542, 0.635], ["O", 0.9209, 0.5757, 0.7714], ["O", 0.4047, 0.601, 0.0293], ["Zr", 0.1793, 0.9051, 0.1521], ["O", 0.1296, 0.7367, 0.2261], ["O", 0.7484, 0.1183, 0.1886], ["O", 0.9068, 0.0506, 0.9788], ["O", 0.8485, 0.7701, 0.9057], ["O", 0.1153, 0.6419, 0.6908], ["O", 0.692, 0.0364, 0.8092], ["Y", 0.7136, 0.0838, 0.3989], ["Zr", 0.8949, 0.2139, 0.1288], ["O", 0.4781, 0.9839, 0.7512], ["O", 0.2018, 0.0165, 0.0051], ["Zr", 0.0521, 0.0898, 0.3754], ["O", 0.8571, 0.3723, 0.2062], ["O", 0.8382, 0.3388, 0.8007], ["O", 0.6663, 0.4956, 0.7541], ["Zr", 0.5978, 0.1964, 0.1244], ["Zr", 0.0305, 0.7129, 0.8622], ["Zr", 0.3967, 0.7091, 0.8784], ["O", 0.5226, 0.3791, 0.0001], ["O", 0.0887, 0.4896, 0.4865], ["O", 0.5315, 0.1278, 0.2821], ["O", 0.0827, 0.4885, 0.2179], ["O", 0.7728, 0.6629, 0.6087], ["O", 0.3368, 0.3969, 0.5363], ["O", 0.3481, 0.8604, 0.2165], ["Zr", 0.0675, 0.9953, 0.8648], ["Y", 0.3925, 0.0169, 0.354], ["O", 0.5889, 0.3517, 0.2293], ["O", 0.989, 0.9563, 0.223], ["Zr", 0.1465, 0.6008, 0.3546], ["O", 0.8674, 0.4216, 0.5546], ["O", 0.8865, 0.1739, 0.3845], ["Zr", 0.6852, 0.3971, 0.9124], ["Zr", 0.9393, 0.8282, 0.3532], ["O", 0.5931, 0.2895, 0.7712], ["O", 0.0271, 0.5778, 0.9935], ["O", 0.7644, 0.1654, 0.6426], ["O", 0.9998, 0.1278, 0.7693], ["Zr", 0.8665, 0.8874, 0.068], ["Zr", 0.5903, 0.9308, 0.9173], ["O", 0.7961, 0.9092, 0.4035], ["O", 0.4121, 0.8797, 0.9449], ["O", 0.2215, 0.4347, 0.9853], ["Zr", 0.2519, 0.2524, 0.593], ["Y", 0.4729, 0.3131, 0.3972], ["Zr", 0.2061, 0.5914, 0.073], ["O", 0.6016, 0.2299, 0.52], ["O", 0.6166, 0.453, 0.4958], ["Zr", 0.343, 0.0572, 0.882], ["O", 0.8489, 0.5874, 0.3714], ["Y", 0.408, 0.7217, 0.3386], ["Zr", 0.7423, 0.6502, 0.8025], ["O", 0.5578, 0.5933, 0.2806], ["Y", 0.9685, 0.356, 0.3837], ["O", 0.281, 0.6456, 0.4803], ["Zr", 0.7138, 0.3502, 0.6244], ["Y", 0.8865, 0.557, 0.1492], ["O", 0.5583, 0.997, 0.5232], ["Zr", 0.4656, 0.4751, 0.1615], ["Y", 0.1932, 0.287, 0.1131], ["O", 0.3468, 0.8772, 0.4871], ["Y", 0.1714, 0.8337, 0.6027], ["Zr", 0.4797, 0.852, 0.611], ["Zr", 0.5728, 0.1233, 0.6765], ["O", 0.0078, 0.2844, 0.9977], ["O", 0.3491, 0.1746, 0.4593], ["O", 0.3455, 0.7605, 0.7007], ["O", 0.3538, 0.3512, 0.2209], ["Zr", 0.6761, 0.5994, 0.4381], ["O", 0.0451, 0.854, 0.0001], ["O", 0.3066, 0.5779, 0.2412], ["Zr", 0.9455, 0.5869, 0.5787], ["O", 0.0311, 0.7141, 0.4718], ["O", 0.5125, 0.0901, 0.9893], ["O", 0.2085, 0.044, 0.2737], ["O", 0.3832, 0.5415, 0.7748], ["Y", 0.3773, 0.358, 0.8535], ["O", 0.5841, 0.7582, 0.8129], ["O", 0.0531, 0.2196, 0.2329], ["O", 0.0636, 0.939, 0.4637], ["O", 0.5546, 0.7317, 0.4901], ["O", 0.1, 0.2249, 0.4949], ["O", 0.0291, 0.8544, 0.7496], ["O", 0.8741, 0.7519, 0.1856], ["Zr", 0.8334, 0.1573, 0.823], ["O", 0.3792, 0.1911, 0.725], ["O", 0.1908, 0.3875, 0.7267], ["O", 0.2184, 0.9959, 0.752], ["O", 0.7531, 0.5487, 0.9827], ["O", 0.6875, 0.8978, 0.063]]}, "run_times": ["r²SCAN and HSE06 on the channel's crystal in our DFT code (4 atoms): 11 s on 16 vCPUs (Intel Xeon).", "melt, quench and vibrations of the glass with PET-MAD, 6 runs (97 atoms): 1,928 to 1,986 s each on 4 vCPUs (AMD EPYC).", "r²SCAN relaxation of the glass in our DFT code, 6 runs (97 atoms): 87 to 364 s each on 16 vCPUs (AMD EPYC, Intel Xeon).", "levels of the glass in our DFT code, once with HSE06 and twice with dielectric-dependent PBE0, 6 runs (97 atoms): 186 to 723 s each on 16 vCPUs (AMD EPYC, Intel Xeon).", "melt and quench of the insulator on the channel with PET-MAD, 10 runs (291 atoms): 1,089 to 2,167 s each on 16 vCPUs (AMD EPYC).", "r²SCAN relaxation of the stack in our DFT code, 10 runs (381 atoms): 472 to 1,121 s each on 16 vCPUs (Intel Xeon)."]}